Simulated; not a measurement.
{"title": "Selective deposition: the packing of a layer of SiMe(NMe₂)₃ [tris(dimethylamino)(methyl)silane] on amorphous HfO₂ with 6.7 OH per nm²", "series": [{"series": "Selective deposition: a layer of SiMe(NMe₂)₃ [tris(dimethylamino)(methyl)silane] on each surface", "what_changes": "the surface"}, {"series": "Selective deposition: a layer of each inhibitor on amorphous HfO₂ with 6.7 OH per nm²", "what_changes": "the inhibitor"}], "layer": "a layer of SiC₅H₁₅N₂ from SiMe(NMe₂)₃, held by Si–O bonds, in place of some of the face's H", "equation": "SiMe(NMe₂)₃ + H* → SiC₅H₁₅N₂* + C₂H₇N", "notation": "A star marks what is bound to the surface.", "method": {"slab": "The slab was cut from a glass that the learned potential PET-MAD-S 1.6 quenched from the melt, and that r²SCAN+rVV10 relaxed to zero stress. Its lower part is held, and carries three split water molecules. That potential placed the water, and annealed the slab, and r²SCAN+rVV10 then chose among several forms. For this record DFT relaxed all but the 49 held atoms of the slab's 105 (Hf₂₈H₁₄O₆₃), in a periodic cell of 11.05 by 10.82 Å at 92° (1.19 nm²) that is 30 Å high.", "dft": "Plane-wave PAW DFT, with a cutoff of 540 eV (around which the plane waves fade out), the Γ point alone, Gaussian smearing of 0.01 eV and a dipole correction. Each gas is one molecule in a box, at the same cutoff. Structures were converged on r²SCAN+rVV10's own forces, nearly always to 0.04 eV/Å, and to 0.1 unless a doubt says otherwise, by our optimiser, in which a learned potential only chooses the next point. Each energy is then a single point with a search for lower electronic states, magnetic ones included. The values in HSE06-D3(BJ), optB88-vdW, rev-vdW-DF2 and ωB97M-V are such single points on r²SCAN+rVV10's structures, and not those methods' own minima or saddles.", "form": "Its form is the product of a first reaction on the clean face: exchange of its NMe₂ with the face's O–H.", "search": "Molecules were added one at a time, from 261 starts in all, which the potential PET-MAD (PET-MAD-S 1.6, learned from r²SCAN without spin), with D3(BJ) added, relaxed and ranked. In that search each took the lowest site that was left, and the earlier ones kept theirs, though DFT may have preferred other sites at each coverage. The best were also annealed from 450 K with a second learned potential. At each listed coverage DFT took a few steps from the best few of each search, and relaxed the lowest. A lower packing may exist."}, "known_errors": ["This method's transition states missed our check against measurements: r²SCAN+rVV10 put 18 of 19, mostly of small molecules on silicon and metals, lower against the gas than experiments do, and was off by 0.38 eV on average (76% of their mean size, or 3.7 decades in a rate at 250 °C), and rev-vdW-DF2 by 0.30 eV (59%). A second check judged r²SCAN+rVV10's mean errors by pass marks that we fixed beforehand. Its measurements are mostly of small molecules, and its desorptions mostly of weakly bound ones, near 200 K. The 55 free-energy barriers to desorption from metals were 22% off, mostly too high, which passes, but is no better than guessing one value for all (rev-vdW-DF2 was 30% off, mostly too low, and misses). Without Au and Ag r²SCAN+rVV10's error is 32%, which would miss. The 31 on bare oxides and graphite were 18% off, which passes (rev-vdW-DF2 was 29% off, and misses). The 20 prefactors of desorption were 1.5 decades off, mostly too high, which only just passes, but is no better than guessing one value for all. The 16 free-energy barriers to a first reaction on metals were 26% off, mostly too low, which misses (rev-vdW-DF2 was 26% off, mostly too low, and misses). The 14 free-energy barriers to a layer's decomposition on metals were 51% off, mostly too high, which misses, and is no better than guessing one value for all (rev-vdW-DF2 was 50% off, and misses). The worst was four times too high, in a perfect layer that left its fragments no free site, and 3 more layers gave no value. The 10 chances that a precursor reacts at a collision were 4.2 decades off, too high in 8, which misses, and is no better than guessing one value for all (rev-vdW-DF2 was 4.0 decades off, too high in 8, and misses). About half of those references are our estimates from the dose that saturates a face, whereas the calculation is for its best site. The 12 chances that H₂ or CH₄ reacts at a collision with a metal were 1.6 decades off, too high in 12, which passes (rev-vdW-DF2 was 1.0 decades off, too high in 10, and passes). The 43 full layers' densities were 27% off, which misses. On metals the outcome was right for 42 of 43 molecules that react on heating, and 18 of 27 that leave whole, which misses. Another 5 of its slowest cases hadn't ended. No rate was checked for a precursor of Mo, Ru or Hf, on a native oxide, or for any precursor on a layer.", "Of 30 random early layers that were searched again, twice as hard and from another seed, 28 (nine on conductors) were compared in r²SCAN+rVV10, as the other two had since been given another form. The full layer's count changed in 10 (36%), by one molecule in seven and by two in three, so its density is rough. At the same coverage the mean energy of adding moved by 0.05 eV on average (4% of its mean size), either way. The first molecule's moved by over 0.1 eV in five, and by 0.69 eV (32%) at most.", "This is one patch of 1.2 nm² of one glass, whose sites differ from each other and from other patches'.", "Every molecule takes one form, that of the first on the clean face, and counts only if it lies about as close to the face as that. Later reactions, such as further bonds to the face or cross-links, are left out, as are the barriers to adding each molecule. The cell holds a whole number of molecules, so the density comes in steps of 0.84 per nm². A real layer has disorder and gaps that so small a cell can't show.", "Energies are electronic ones, extrapolated to no smearing, with no zero-point, thermal or entropy terms and no spin–orbit coupling. They hold for this slab and coverage, and the slab's size wasn't varied for this case.", "These are calculated steps on ideal slabs, and no forecast of whether or where a film grows, even where the methods agree. A rule that we built on such steps called 22 of 50 published cases of selective deposition rightly (44%), where always saying “no selectivity” gets 25."], "coverages": {"about": "An energy of adding is the equation's, for each molecule that was added since the row before, and is negative where that is favourable. Heights are those of each molecule's top atom above the clean face's four highest heavy atoms. The hidden share and the widest opening (a circle's diameter) are of the molecules' van der Waals spheres, seen from straight above. The spacing is the mean distance to the nearest molecule's foot. Charges are Bader's, for each molecule's largest fragment. All but the energies are r²SCAN+rVV10's.", "in_order": [{"molecules": 0, "per_nm2": 0.0, "protons_on_the_face": {"O–H": 8}, "dipole_e_Å": 0.45, "levels_from_the_vacuum_eV": {"highest_filled": -5.68, "lowest_empty": -1.4}}, {"molecules": 1, "per_nm2": 0.8, "energy_of_adding_eV": {"r²SCAN+rVV10": -1.47, "rev-vdW-DF2": -1.27, "optB88-vdW": -1.47, "HSE06-D3(BJ)": -1.6, "ωB97M-V": -1.42}, "bonds_to_the_face": {"Si–O": {"for_each_molecule": 1.0, "mean_Å": 1.6}}, "hydrogen_bonds": {"the face's O–H to its N": {"for_each_molecule": 2.0, "mean_Å": 1.86}}, "heights_Å": [4.1], "spacing_Å": 10.8, "hidden_share": 0.39, "widest_opening_Å": 7.4, "charge_e": 0.89, "protons_on_the_face": {"O–H": 7}, "dipole_e_Å": 0.77, "levels_from_the_vacuum_eV": {"highest_filled": -5.26, "lowest_empty": -0.94}}, {"molecules": 2, "per_nm2": 1.7, "is": "the full layer", "bonds_to_the_face": {"Si–O": {"for_each_molecule": 1.0, "mean_Å": 1.63}}, "hydrogen_bonds": {"the face's O–H to its N": {"for_each_molecule": 1.0, "mean_Å": 1.84}}, "heights_Å": [4.0, 4.1], "spacing_Å": 7.0, "hidden_share": 0.74, "widest_opening_Å": 3.2, "charge_e": 0.86, "protons_on_the_face": {"O–H": 6}, "dipole_e_Å": 0.81, "levels_from_the_vacuum_eV": {"highest_filled": -5.0, "lowest_empty": -0.86}}, {"molecules": 3, "per_nm2": 2.5, "is": "one more than the full layer", "bonds_to_the_face": {"Si–O": {"for_each_molecule": 1.0, "mean_Å": 1.63}}, "hydrogen_bonds": {"the face's O–H to its N": {"for_each_molecule": 0.3, "mean_Å": 1.76}}, "heights_Å": [4.1, 4.2, 5.7], "spacing_Å": 3.9, "hidden_share": 0.91, "widest_opening_Å": 1.8, "charge_e": 0.84, "protons_on_the_face": {"O–H": 5}, "dipole_e_Å": 0.66, "levels_from_the_vacuum_eV": {"highest_filled": -4.71, "lowest_empty": -1.08}}]}, "full_layer": {"criterion": "By our own criterion the layer is full once further molecules would each gain over 0.5 eV less than the first, on average. That is the least limit that we use.", "molecules": 2, "per_nm2": 1.7, "count_by_each_method_among_the_listed_coverages": {"r²SCAN+rVV10": 2, "rev-vdW-DF2": 2, "optB88-vdW": 2, "HSE06-D3(BJ)": 2, "ωB97M-V": 2}}, "values": [{"quantity": "the energy of adding the first molecule", "eV": {"r²SCAN+rVV10": -1.47, "rev-vdW-DF2": -1.27, "optB88-vdW": -1.47, "HSE06-D3(BJ)": -1.6, "ωB97M-V": -1.42}, "agreement": "The slab's 5 methods with dispersion agree on the sign, and span 0.33 eV, or 22% of r²SCAN+rVV10's value."}, {"quantity": "the mean energy of adding a molecule, up to the full layer", "eV": {"r²SCAN+rVV10": -1.46, "rev-vdW-DF2": -1.27, "optB88-vdW": -1.53, "HSE06-D3(BJ)": -1.62, "ωB97M-V": -1.5}, "agreement": "The slab's 5 methods with dispersion agree on the sign, and span 0.35 eV, or 24% of r²SCAN+rVV10's value."}], "structure": {"about": "The full layer as r²SCAN+rVV10 relaxed it, in Å, without the hydrogens on carbon. The vacuum lies along +z.", "cell_in_the_plane": [[11.05, 0.0], [-0.3, 10.82]], "molecules": ["Si 7.43 8.05 18.61; C 9.18 8.67 18.66; C 7.12 7.11 21.19; N 7.15 6.77 19.78; C 7.84 5.51 19.54; C 6.68 10.47 19.85; N 6.33 9.36 18.97; C 4.91 9.03 19.03", "Si 1.52 3.33 18.47; C 1.12 4.99 19.22; C 3.58 2.21 20.02; N 2.18 2.25 19.64; C 1.32 1.89 20.76; C -1.15 3.30 17.66; N 0.10 2.59 17.86; C -0.14 1.16 18.01"], "atoms_of_the_face_that_they_are_bonded_to": "O 2.63 3.49 17.25; O 7.06 7.42 17.19"}, "notes_on_the_results": {"doubts": ["By r²SCAN+rVV10 this form wouldn't be taken up in 100 s at 100 Pa and then stay for a second, between 100 and 300 °C, so the layer may not form."]}, "run_times": ["search for a layer's packing with the learned potential PET-MAD and D3(BJ), 4 runs (128 to 197 atoms): 295 to 587 s each on 32 vCPUs (Intel Xeon).", "r²SCAN+rVV10 relaxation, with the learned potential PET-MAD choosing the steps, 3 runs (105 to 127 atoms): 19 to 130 s each on 16 vCPUs (AMD EPYC, Intel Xeon).", "r²SCAN+rVV10 single point, with a search for lower electronic states, 6 runs (105 to 171 atoms): 101 to 552 s each on 16 vCPUs (AMD EPYC, Intel Xeon).", "anneals by molecular dynamics, and relaxations with a learned potential, and not DFT, 3 runs (127 to 171 atoms): 137 to 149 s each on one shared H100.", "r²SCAN+rVV10 start of a relaxation, with the learned potential PET-MAD choosing the steps, 15 runs (127 to 171 atoms): 48 to 225 s each on 16 vCPUs (AMD EPYC, Intel Xeon).", "r²SCAN+rVV10 relaxation of a molecule in the DFT code, with the learned potential PET-MAD choosing the steps (32 atoms): 31 s on 16 vCPUs (AMD EPYC).", "r²SCAN+rVV10 single point of a molecule in the DFT code, with a search for lower electronic states (32 atoms): 33 s on 16 vCPUs (AMD EPYC).", "r²SCAN+rVV10 relaxation of a molecule in the DFT code, with the learned potential PET-MAD choosing the steps (10 atoms): 42 s on 8 vCPUs (Intel Xeon).", "r²SCAN+rVV10 single point of a molecule in the DFT code, with a search for lower electronic states (10 atoms): 31 s on 8 vCPUs (Intel Xeon).", "search for a layer's weakest molecule with the learned potential PET-MAD and D3(BJ) (151 atoms): 92 s on 16 vCPUs (Intel Xeon).", "rev-vdW-DF2 single point, with a search for lower electronic states, 5 runs (105 to 171 atoms): 43 to 218 s each on 16 vCPUs (AMD EPYC, Intel Xeon).", "optB88-vdW single point, with a search for lower electronic states, 5 runs (105 to 171 atoms): 46 to 193 s each on 16 vCPUs (AMD EPYC, Intel Xeon).", "HSE06-D3(BJ) single point, with a search for lower electronic states (105 atoms): 22 s on one H200.", "ωB97M-V single point, with a search for lower electronic states (105 atoms): 39 s on one H200.", "HSE06-D3(BJ) single point, with a search for lower electronic states, 4 runs (127 to 171 atoms): 418 to 1,163 s each on 16 vCPUs (AMD EPYC, Intel Xeon).", "ωB97M-V single point, with a search for lower electronic states, 4 runs (127 to 171 atoms): 2,204 to 5,359 s each on 16 vCPUs (Intel Xeon).", "rev-vdW-DF2 single point of a molecule in the DFT code, with a search for lower electronic states (32 atoms): 23 s on 16 vCPUs (AMD EPYC).", "optB88-vdW single point of a molecule in the DFT code, with a search for lower electronic states (32 atoms): 70 s on 16 vCPUs (Intel Xeon).", "HSE06-D3(BJ) single point of a molecule in the DFT code, with a search for lower electronic states (32 atoms): 43 s on 16 vCPUs (AMD EPYC).", "ωB97M-V single point of a molecule in the DFT code, with a search for lower electronic states (32 atoms): 308 s on 16 vCPUs (Intel Xeon).", "rev-vdW-DF2 single point of a molecule in the DFT code, with a search for lower electronic states (10 atoms): 55 s on 8 vCPUs (Intel Xeon).", "optB88-vdW single point of a molecule in the DFT code, with a search for lower electronic states (10 atoms): 51 s on 8 vCPUs (Intel Xeon).", "HSE06-D3(BJ) single point of a molecule in the DFT code, with a search for lower electronic states (10 atoms): 62 s on 8 vCPUs (Intel Xeon).", "ωB97M-V single point of a molecule in the DFT code, with a search for lower electronic states (10 atoms): 178 s on 8 vCPUs (Intel Xeon)."]}